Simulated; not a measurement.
{"formula": "Sn2Se3S", "space_group": "R-3m", "property": "one free layer's structure and bands, and the energy to peel it off the crystal", "method": {"name": "r²SCAN+rVV10, with HSE06 for the gap that is marked so", "program": "dft", "known_error": "In our tests its exfoliation energies lay within the wide scatter of measurements for three crystals and 35% under the one measurement for a fourth, the gaps of 11 monolayers were on average a fifth narrower than tunnelling spectra give on a substrate (which itself narrows them), and the ionisation energies of three dichalcogenides were within 0.15 eV of the usual values on a substrate, so that with the narrow gaps their affinities came out 0.4 to 0.6 eV too large, while wide-gap BN's ionisation energy was 1.5 eV too small. Those tests were all without HSE06."}, "notes": ["The layer's other figures leave out spin–orbit coupling.", "The shortest contact between the crystal's layers is Se–Se.", "The layer was relaxed with about 14 Å of vacuum between its images, keeping its symmetry, and wasn't tested for distortions or unstable vibrations. Its cell is converged to about 0.3% by its stress, with any steps made between relaxations in fixed cells.", "The space group and the ground state are the bulk crystal's, as are the sizes of the errors in the later notes, though their warnings about the method hold for the layer too."], "caution": "Some of these results are doubtful; see the notes after them.", "structure": {"free_layer": {"layer_group_in_its_standard_setting": "p-3m1", "cell": {"a": 7.55, "b": 7.55, "gamma": 120.0}, "columns": ["element", "x", "y", "height_Å"], "atoms": [["Sn", 0.0, 0.0, 0.0], ["Sn", 0.0, 0.5, 0.0], ["Sn", 0.5, 0.0, 0.0], ["Sn", 0.5, 0.5, 0.0], ["Se", 0.3323, 0.1662, -1.593], ["Se", 0.8338, 0.1662, -1.593], ["Se", 0.8338, 0.6676, -1.593], ["Se", 0.1662, 0.3323, 1.593], ["Se", 0.1662, 0.8338, 1.593], ["Se", 0.6676, 0.8338, 1.593], ["S", 0.3333, 0.6667, -1.418], ["S", 0.6667, 0.3333, 1.418]], "relaxed_in": "r²SCAN+rVV10"}, "bulk_crystal": {"cell": {"a": 7.565, "c": 18.845}, "sites": [["Sn", "3a", 0, 0, 0], ["Sn", "9e", 0.5, 0, 0], ["Se", "18h", 0.166, 0.834, 0.0843], ["S", "6c", 0, 0, 0.2582]], "relaxed_in": "r²SCAN+rVV10", "starting_structure": "a calculated one from the Alexandria database"}}, "values": {"exfoliation_energy_meV_per_Å2": 15.5, "exfoliation_energy_meV_per_atom": 64, "exfoliation_energy_from_a_better_stacking_meV_per_Å2": 16.7, "layer_band_gap_eV": 1.1, "layer_gap_is_direct": null, "layer_least_direct_gap_eV": 1.15, "layer_least_direct_gap_at": "Γ", "layer_band_gap_hse06_eV": 1.48, "layer_band_gap_with_spin_orbit_eV": 1.05, "layer_ionisation_energy_eV": 6.44, "layer_electron_affinity_eV": 5.34, "layer_magnetic_order": "none", "layer_thickness_between_outermost_nuclei_Å": 3.19, "layer_strain_when_freed_percent": -0.2, "layer_spacing_in_the_crystal_Å": 6.28, "shortest_contact_between_layers_Å": 3.8}, "ground_state": {"method": "r²SCAN+rVV10", "program": "dft", "energy_above_hull_meV_per_atom": 10, "magnetic_order": "none"}, "notes_on_the_results": {"notes": ["By an estimate from runs of rigid layers, the crystal would gain 1.2 meV/Å² by sliding its layers to another stacking.", "The layer's gap comes out indirect, with its valence top at a point 0.6 of the way from Γ to M and its conduction bottom at Γ, but by under 0.1 eV, too little for the method to settle.", "In HSE06, by the DFT code, at the same positions and without spin–orbit coupling, the layer's gap is 1.48 eV, direct or nearly so. The crystal's gap in HSE06 is 1.04 eV.", "In the DFT code's r²SCAN+rVV10, the layer's gap is 1.05 eV with spin–orbit coupling and 1.10 eV without.", "The remaining notes are on the crystal's structure and ground state.", "At its size, the gap in r²SCAN+rVV10 is typically 20 to 40% too narrow, by our tests, and can be under half the real one."]}, "run_times": {"this_property": ["r²SCAN+rVV10 single point, 10 runs (12 atoms): from 8 s (16 k-points, cell with vacuum) to 22 s (96 k-points) on 4 vCPUs, summing to 2.3 min.", "r²SCAN+rVV10 single point (12 atoms, 96 k-points): 7 s on 16 vCPUs (AMD EPYC).", "r²SCAN+rVV10 relaxation in a fixed cell, 3 runs (12 atoms, 16 k-points, cell with vacuum, 4 steps): 6 to 10 s each on 16 vCPUs, summing to 24 s.", "r²SCAN+rVV10 single point with band energies, 4 runs (12 atoms, 9 k-points, cell with vacuum): from 5 s (bands at 15 k-points) to 15 s (bands at 25 k-points) on 16 vCPUs, summing to 44 s.", "HSE06 single point with band energies (12 atoms, 18 k-points, bands at 1 k-point, cell with vacuum): 61 s on 32 vCPUs (Intel Xeon).", "HSE06 single point with band energies (12 atoms, 4×4×4 k-mesh, bands at 2 k-points): 33 s on 16 vCPUs (AMD EPYC).", "r²SCAN+rVV10+SOC single point with band energies (12 atoms, 9 k-points, bands at 11 k-points, cell with vacuum): 18 s on 16 vCPUs (AMD EPYC).", "Together these used 75 vCPU-minutes."]}}